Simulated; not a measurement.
{"material": "amorphous B₇₂N₁₄C₇H₇ at 2.452 g/cm³", "family": "covalent amorphous films", "design": {"base": "B", "second": "H", "second_percent": 7, "third": "N", "third_percent": 14, "fourth": "C", "fourth_percent": 7, "packing": 90}, "nominal_atomic_percent": {"B": 72.0, "C": 7.0, "H": 7.0, "N": 14.0}, "method": "One cell of this glass, which learned potentials quenched from the melt and DFT then relaxed. One cell's values scatter about the glass's. Springs hindered gas molecules from forming while it was hot, and where there is Si they also hinder any O from bonding to C or H. The density is an input. So fast a quench leaves far more dangling bonds than a real film has, and the composition may really crystallise or unmix. VASP then calculated the cells in r²SCAN+rVV10 at one k-point, without spin. A cell counts as relaxed if no force is over 0.15 eV/Å. A learned potential proposes how the ions follow a strain or a field, and directions in which it slides are pinned. That can leave one cell's modulus a fifth too high. The moduli are Voigt's averages, an upper bound. Neighbours are counted within 0.4 Å of the sum of their covalent radii but not across four-membered rings, and their means are over the atoms other than hydrogen. The mean bond length averages each kind of bond's median, and leaves out bonds to hydrogen. The formation energy is from the elements' crystals and molecules, whose runs had their own cutoff and k-meshes, with no correction. The electrons' responses are plain r²SCAN's. The spectrum is of independent electrons on a finer mesh, with the empty bands raised by HSE06's shift. The index is at 633 nm, from ε∞ in a finite field, with that spectrum's dispersion. A defect's absorption can pull a cell's index below √ε∞.", "check_against_measurements": {"summary": "Against measurements on deposited films, at their measured densities, this method's mean error, and its root-mean-square error in a change, were: Young's modulus 15% high and 31% (9 cases, and 4 with no value); index 31% high and 76% (10 cases, and 7 with no value); dielectric constant κ 4% low and 23% (13 cases, and 1 with no value). Over amorphous materials of all sorts, they were 1% high and 2% for 50 bond lengths, and 1% high and 13% for 53 coordination numbers. The index did no better than predicting no change. No formation energy or thermal conductivity was compared.", "properties": {"Young's modulus": {"bar": "missed, with an error in a change of 31%, against a bar of 22% and 143% for predicting no change", "least_change_taken_as_resolved": "37%"}, "dielectric constant κ": {"bar": "missed, with an error in a change of 23%, against a bar of 15% and 40% for predicting no change", "least_change_taken_as_resolved": "27%"}, "mean bond length": {"bar": "missed, with an error in a change of 2.7% among films, against a bar of 2% and 22% for predicting no change", "least_change_taken_as_resolved": "4%"}, "mean coordination number": {"bar": "missed, with an error in a change of 13% (15% among films), against a bar of 10% and 69% for predicting no change", "least_change_taken_as_resolved": "17%"}}, "failed": {"refractive index": "an error in a change of 76%, against a bar of 3.5% and 18% for predicting no change"}}, "atoms_in_the_cell": {"B": 74, "C": 7, "H": 7, "N": 15}, "density_g_per_cm3": 2.452, "youngs_modulus_gpa": 341.234, "mean_coordination": 4.865, "mean_bond_length_angstrom": 1.697, "formation_energy_ev_per_atom": -0.113, "pressure_gpa": 2.428, "bulk_modulus_gpa": 205.37, "shear_modulus_gpa": 139.498, "failures": [], "structure_from_the_learned_potential": {"cubic_cell_side_angstrom": 9.068, "positions_angstrom": {"B": [[0.509, 0.294, 5.741], [3.688, 5.633, 3.899], [1.671, 0.852, 7.105], [2.254, 8.724, 6.007], [0.436, 3.281, 7.737], [4.279, 4.095, 3.128], [4.388, 7.143, 6.775], [6.213, 8.321, 4.869], [5.889, 3.397, 2.266], [6.939, 2.265, 7.629], [2.898, 6.003, 0.791], [8.635, 7.915, 5.432], [6.497, 3.644, 8.773], [8.443, 3.156, 2.374], [3.426, 8.802, 3.298], [4.57, 5.731, 0.219], [4.24, 2.352, 7.618], [6.06, 5.131, 6.639], [4.249, 7.269, 4.037], [1.161, 7.154, 3.889], [1.33, 6.819, 8.793], [2.704, 0.15, 1.633], [2.761, 5.004, 5.297], [1.32, 1.311, 0.948], [2.583, 3.233, 5.373], [0.208, 2.806, 0.861], [2.851, 2.373, 0.979], [5.17, 0.565, 5.53], [1.939, 7.087, 6.955], [4.165, 4.061, 4.913], [7.512, 4.138, 4.13], [4.844, 0.968, 8.504], [4.568, 7.834, 2.363], [7.311, 6.641, 3.732], [1.6, 2.438, 8.709], [1.786, 5.501, 7.678], [3.932, 8.5, 8.675], [0.114, 1.581, 2.142], [8.612, 5.244, 0.789], [1.9, 5.649, 3.755], [0.952, 0.469, 8.629], [8.972, 0.867, 7.188], [3.613, 8.882, 5.026], [4.571, 0.481, 2.344], [4.436, 1.12, 3.966], [2.846, 5.119, 2.314], [4.066, 1.008, 0.923], [5.162, 7.217, 8.417], [5.773, 4.987, 2.76], [7.388, 1.364, 3.774], [4.418, 2.478, 0.258], [2.592, 2.349, 6.951], [7.137, 8.773, 8.397], [4.189, 7.246, 0.849], [7.556, 6.197, 8.335], [3.159, 5.82, 6.739], [2.235, 8.434, 8.004], [8.589, 4.874, 6.44], [2.605, 7.839, 0.604], [3.658, 2.678, 3.975], [8.667, 2.588, 5.594], [5.611, 3.134, 7.048], [5.483, 1.404, 6.917], [3.318, 4.936, 8.33], [3.123, 3.269, 8.466], [1.887, 2.787, 3.761], [5.844, 4.876, 1.049], [8.433, 8.335, 2.492], [2.873, 3.313, 2.403], [1.093, 7.617, 5.522], [1.433, 4.265, 2.78], [1.235, 4.216, 4.576], [1.485, 0.334, 2.856], [4.738, 5.721, 7.555]], "C": [[0.876, 1.619, 3.56], [0.22, 4.207, 1.721], [5.548, 4.016, 5.731], [8.972, 1.384, 4.671], [7.163, 2.899, 3.196], [4.837, 7.907, 5.484], [8.417, 2.309, 7.087]], "H": [[8.189, 2.596, 0.36], [7.154, 6.859, 1.635], [5.334, 7.263, 3.203], [7.227, 0.787, 1.644], [6.235, 3.483, 5.061], [8.886, 8.019, 7.986], [5.542, 8.709, 2.21]], "N": [[7.446, 5.531, 6.924], [7.187, 4.949, 0.224], [6.347, 0.937, 8.219], [7.977, 0.651, 2.319], [8.975, 6.406, 0.036], [0.671, 4.605, 7.322], [5.607, 3.223, 0.818], [6.12, 0.591, 4.284], [7.44, 7.554, 4.907], [0.685, 8.151, 2.93], [7.5, 7.255, 2.495], [6.801, 5.324, 3.737], [8.604, 8.953, 8.283], [8.716, 4.088, 5.122], [6.646, 7.458, 8.462]]}}, "structure_relaxed_by_dft": {"cubic_cell_side_angstrom": 9.068, "positions_angstrom": {"B": [[0.452, 0.277, 5.727], [3.662, 5.646, 3.933], [1.681, 0.856, 7.136], [2.169, 8.748, 5.917], [0.449, 3.253, 7.764], [4.296, 4.111, 3.124], [4.187, 7.289, 6.893], [6.157, 8.325, 4.879], [5.909, 3.352, 2.249], [6.956, 2.199, 7.535], [2.883, 6.033, 0.801], [8.575, 7.861, 5.481], [6.486, 3.684, 8.752], [8.447, 3.142, 2.391], [3.478, 8.809, 3.246], [4.545, 5.731, 0.219], [4.275, 2.369, 7.635], [6.058, 5.169, 6.615], [4.205, 7.292, 4.059], [1.159, 7.155, 3.902], [1.329, 6.763, 8.83], [2.67, 0.264, 1.619], [2.753, 4.995, 5.31], [1.295, 1.303, 0.971], [2.595, 3.23, 5.364], [0.192, 2.816, 0.875], [2.861, 2.322, 1.01], [5.129, 0.58, 5.521], [1.948, 7.102, 6.976], [4.176, 4.064, 4.91], [7.514, 4.147, 4.137], [4.879, 0.976, 8.499], [4.635, 7.801, 2.369], [7.303, 6.64, 3.734], [1.633, 2.362, 8.658], [1.756, 5.516, 7.712], [3.979, 8.483, 8.632], [0.06, 1.581, 2.12], [8.614, 5.23, 0.799], [1.894, 5.653, 3.766], [0.958, 0.431, 8.649], [8.967, 0.834, 7.192], [3.546, 8.913, 4.96], [4.647, 0.48, 2.335], [4.443, 1.132, 3.947], [2.842, 5.143, 2.328], [4.104, 0.987, 0.927], [5.173, 7.177, 8.431], [5.809, 4.943, 2.775], [7.388, 1.351, 3.761], [4.425, 2.467, 0.257], [2.546, 2.379, 6.96], [7.15, 8.748, 8.411], [4.198, 7.258, 0.845], [7.559, 6.19, 8.323], [3.135, 5.794, 6.742], [2.358, 8.455, 7.923], [8.597, 4.881, 6.454], [2.615, 7.954, 0.572], [3.657, 2.693, 3.947], [8.67, 2.601, 5.586], [5.633, 3.149, 7.068], [5.461, 1.444, 6.877], [3.33, 4.93, 8.302], [3.146, 3.262, 8.457], [1.868, 2.812, 3.76], [5.839, 4.88, 1.047], [8.446, 8.329, 2.519], [2.886, 3.318, 2.401], [1.043, 7.564, 5.549], [1.431, 4.271, 2.787], [1.251, 4.217, 4.596], [1.439, 0.383, 2.838], [4.724, 5.757, 7.51]], "C": [[0.868, 1.632, 3.56], [0.216, 4.212, 1.724], [5.576, 4.02, 5.733], [8.927, 1.394, 4.66], [7.156, 2.906, 3.199], [4.746, 7.956, 5.53], [8.425, 2.298, 7.083]], "H": [[8.216, 2.601, 0.31], [7.269, 6.814, 1.629], [5.338, 7.185, 3.186], [7.189, 0.747, 1.65], [6.286, 3.483, 5.089], [8.895, 7.98, 7.958], [5.603, 8.652, 2.166]], "N": [[7.454, 5.557, 6.91], [7.168, 4.935, 0.206], [6.374, 0.926, 8.204], [7.939, 0.64, 2.335], [8.957, 6.398, 0.063], [0.662, 4.58, 7.354], [5.626, 3.206, 0.803], [6.082, 0.594, 4.265], [7.373, 7.564, 4.914], [0.693, 8.171, 2.938], [7.529, 7.234, 2.505], [6.803, 5.324, 3.759], [8.626, 8.907, 8.289], [8.726, 4.088, 5.132], [6.645, 7.45, 8.467]]}}, "run_times": ["melt and quenches on learned NEPs in LAMMPS, and an anneal on PET-MAD-S 1.6, 6 runs (103 to 108 atoms): 5,021 to 6,035 s each on 4 vCPUs (AMD EPYC).", "r²SCAN+rVV10 relaxation in VASP, 6 runs (103 to 108 atoms): 412 to 808 s each on 16 vCPUs (AMD EPYC, Intel Xeon).", "r²SCAN response to a field in VASP, 2 runs (104 to 105 atoms): 471 to 995 s each on 16 vCPUs (AMD EPYC).", "r²SCAN+rVV10 force constants in VASP, 2 runs (104 to 105 atoms): 566 to 919 s each on 16 vCPUs (AMD EPYC).", "r²SCAN+rVV10 elastic constants in VASP, 6 runs (103 to 108 atoms): 461 to 1,312 s each on 16 vCPUs (AMD EPYC, Intel Xeon).", "HSE06 levels in VASP, 4 runs (104 to 108 atoms): 33 to 73 s each on 16 vCPUs (AMD EPYC, Intel Xeon).", "r²SCAN optical spectrum in VASP, 4 runs (104 to 108 atoms): 160 to 363 s each on 16 vCPUs (AMD EPYC, Intel Xeon).", "r²SCAN response to a field in VASP, with no result, 2 runs: 2,317 to 2,466 s each on 16 vCPUs (AMD EPYC, Intel Xeon)."]}